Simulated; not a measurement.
{"material": "amorphous Hf₃₁Zr₂₉La₂₁Ti₁₉ oxide", "nominal_atomic_percent": {"Hf": 10.71, "La": 7.25, "O": 65.46, "Ti": 6.56, "Zr": 10.02}, "how_its_cells_were_made": "The learned potential PET-MAD-S 1.6 cooled 6 melts of about 100 atoms (starting temperature 4300 to 4500 K) at 94 to 99 K/ps, with its pressure corrected to DFT's, to 45% of their starting temperature, and then to 300 K in a few ps. VASP, in r²SCAN+rVV10 without spin, then relaxed each glass's atoms and volume at 0 K. Springs kept the hot anions from pairing. So fast a quench leaves more disorder than a real glass has, and the composition may really crystallise or unmix.", "cell": "Number 5 of 6. One cell's values scatter about the glass's.", "atoms_in_the_cell": {"Hf": 11, "La": 6, "O": 63, "Ti": 6, "Zr": 10}, "structure": {"method": "A learned potential's quench, last relaxed in r²SCAN+rVV10 by our DFT code.", "cubic_cell_side_angstrom": 10.758, "positions_angstrom": {"Hf": [[0.04, 7.98, 4.62], [1.86, 3.0, 2.36], [6.06, 5.49, 4.97], [3.26, 6.41, 0.97], [3.89, 7.94, 3.79], [8.65, 8.74, 10.14], [7.62, 5.12, 10.64], [5.14, 3.59, 1.41], [0.4, 5.34, 9.95], [0.59, 8.0, 1.49], [9.2, 9.68, 6.88]], "La": [[4.7, 3.7, 8.38], [9.62, 1.42, 4.28], [3.05, 7.11, 6.97], [8.74, 2.56, 8.03], [5.23, 0.05, 6.7], [9.02, 6.15, 6.94]], "O": [[6.62, 6.62, 6.55], [2.76, 0.12, 6.18], [3.24, 4.37, 1.44], [2.4, 7.52, 2.4], [7.43, 10.36, 10.41], [5.61, 3.97, 3.41], [8.99, 0.95, 6.5], [4.21, 6.34, 5.05], [1.94, 4.13, 9.37], [2.1, 8.21, 5.01], [6.43, 1.03, 1.61], [8.02, 8.68, 1.49], [7.87, 10.48, 3.64], [2.73, 3.53, 4.31], [4.64, 6.54, 2.47], [4.78, 2.59, 10.49], [0.51, 4.25, 3.22], [7.21, 7.18, 10.35], [10.19, 7.01, 2.85], [0.53, 1.75, 8.43], [4.87, 8.66, 8.3], [2.9, 2.45, 7.52], [10.7, 10.07, 5.42], [10.35, 9.52, 0.49], [6.78, 6.98, 3.77], [2.18, 9.18, 8.22], [9.29, 0.88, 1.69], [7.26, 3.25, 0.59], [3.23, 9.92, 3.24], [2.05, 4.85, 6.64], [7.43, 4.97, 8.64], [5.6, 5.28, 0.42], [1.41, 6.62, 8.67], [9.55, 4.41, 0.17], [8.11, 8.2, 8.21], [4.2, 0.33, 8.84], [2.0, 8.21, 10.67], [5.68, 9.06, 2.72], [10.03, 9.89, 8.82], [0.21, 3.11, 5.89], [7.9, 5.82, 1.83], [8.93, 3.24, 2.78], [4.47, 10.52, 0.57], [9.16, 1.77, 10.09], [4.64, 7.76, 0.17], [0.54, 2.36, 0.95], [5.06, 1.18, 4.51], [3.84, 2.11, 2.4], [8.87, 8.15, 5.3], [6.43, 1.77, 8.39], [8.13, 4.91, 4.98], [10.7, 5.92, 5.11], [7.24, 9.82, 6.35], [5.02, 8.94, 5.23], [10.34, 4.45, 8.2], [5.25, 3.74, 5.94], [1.92, 0.13, 10.11], [1.21, 5.96, 0.86], [10.11, 7.21, 10.05], [10.69, 8.03, 7.09], [4.57, 5.94, 8.37], [1.18, 1.39, 3.56], [0.54, 9.26, 3.09]], "Ti": [[1.3, 3.49, 7.8], [4.49, 2.93, 4.47], [1.14, 4.38, 5.09], [0.67, 8.27, 8.82], [7.84, 10.52, 1.78], [9.06, 2.75, 1.0]], "Zr": [[0.06, 0.65, 10.57], [6.36, 7.3, 1.62], [5.84, 0.92, 10.16], [9.27, 5.22, 3.32], [6.99, 8.83, 4.59], [6.15, 7.17, 8.47], [1.77, 10.46, 4.49], [3.59, 9.29, 9.98], [2.21, 0.63, 8.1], [4.75, 0.24, 2.56]]}}, "density": {"method": "The volume that VASP's r²SCAN+rVV10 gave after the learned potential's quench.", "known_error": "It was 4% from the measured density (root mean square) in 45 oxide glasses and dense films.", "g_per_cm3": 6.67}, "thermal_conductivity": {"method": "Calculated by the harmonic theory of Allen and Feldman, in r²SCAN+rVV10 without spin, by our plane-wave PAW DFT code. That relaxed the cell's atoms again at its volume, to 0.003 eV/Å, and found its force constants by perturbation theory, at 500 eV and Γ. They were interpolated to 4×4×4 wavevectors, with the long-ranged forces of the Born charges. A mode's diffusivity sums its couplings to the others by the heat flux, and we gave that sum's delta function a Gaussian's standard deviation of 1.1 meV, which is four spacings of the lower half of the modes. The modes have Bose–Einstein statistics, and the structure is frozen at every temperature. Anharmonicity, the long free paths of sound waves, any electrons' heat and a film's interfaces are left out.", "known_error": "It usually reads low, and it failed its check on films. For about 55 bulk oxide glasses at room temperature, it gave a median 0.8 of the measured value, and 0.65 to 1.1 for eight in ten. About a quarter of those were measured as diffusivities, which we multiplied by our own heat capacities. For 19 oxide and nitride films the median was 0.8 too, but that range was 0.5 to 1.6, and it predicted the changes between one laboratory's films no better than assuming none. In–Zn and In–Ga–Zn oxides read 0.45 to 0.75, and no oxide of Hf or Zr could be checked. Other temperatures are nearly unchecked, and the cold values can be much lower still, as Si₃N₄'s was at 100 K.", "at_300_k_w_per_m_k": 0.841, "along_x_y_and_z_at_300_k_w_per_m_k": [0.849, 0.818, 0.856], "by_temperature_w_per_m_k": {"100 K": 0.415, "150 K": 0.578, "200 K": 0.697, "250 K": 0.781, "300 K": 0.841, "400 K": 0.915, "500 K": 0.956, "600 K": 0.98}}, "dielectric_response": {"method": "Perturbation theory in r²SCAN+rVV10 by our DFT code, on a shifted 2×2×2 mesh, with the ions' part from the harmonic modes at Γ. One soft mode can dominate that part in a cell.", "known_error": "These weren't themselves checked against measurements. In 356 oxide cells both constants were a median 2% above those of a method in VASP, whose static constant erred by about 25% against measured oxides. That one was 1.6 to 1.8 times too high for five of nine films with much La or Zr, and only 0.4 to 0.6 of the four highest measured constants, those of Nb₂O₅, SrTa₂O₆, LaLuO₃ and a bismuth borate.", "electronic_dielectric_constant": 4.56, "static_dielectric_constant": 23.6, "mean_born_charges_e": {"Hf": 5.09, "La": 4.36, "O": -2.57, "Ti": 4.66, "Zr": 5.18}}, "run_times": ["r²SCAN+rVV10 relaxation, perturbation theory with a field and Allen–Feldman sums in our DFT code (96 atoms): 650 s on 16 vCPUs (AMD EPYC)."]}